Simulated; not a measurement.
{"material": "amorphous Zr₆₂Ti₃₈ oxide", "family": "optical oxide films and glasses", "design": {"base": "Zr", "second": "Ti", "second_percent": 38, "third": null, "third_percent": 0, "fourth": null, "fourth_percent": 0}, "nominal_atomic_percent": {"O": 66.67, "Ti": 12.67, "Zr": 20.67}, "method": "One cell of this glass, which learned potentials quenched from the melt and DFT then relaxed. One cell's values scatter about the glass's. Springs kept the hot anions from pairing. So fast a quench leaves more disorder than a real glass has, and the composition may really crystallise or unmix. VASP then calculated the cells in r²SCAN+rVV10 at one k-point, without spin. A learned potential proposes how the ions follow a strain or a field, and directions in which it slides are pinned. That can leave one cell's modulus a fifth too high. The moduli are Voigt's averages, an upper bound. Neighbours are counted within 1.32 times the cation's usual distance to its three nearest anions, and their means are over the cations. The mean bond length averages each kind of bond's median. The formation energy is from the elements' crystals and molecules, with no correction. The electrons' responses are plain r²SCAN's. The spectrum is of independent electrons on a finer mesh, with the empty bands raised by HSE06's shift. Tauc's line is fitted where α is 30,000 to 200,000 per cm, and no gap is given where it ends well below the cells' lowest transitions. The index is at 633 nm, from ε∞ in a finite field, with that spectrum's dispersion.", "check_against_measurements": {"summary": "Against measurements on dense films and bulk glasses of oxides and oxynitrides, this method's mean error, and its root-mean-square error in a change, were: density 1% low and 5% (45 cases); Young's modulus 18% low and 21% (29 cases); index 1% high and 3% (34 cases); dielectric constant κ 3% low and 37% (76 cases); Tauc gap 13% low and 23% (31 cases, and 1 with no value). Over amorphous materials of all sorts, they were 1% high and 2% for 50 bond lengths, and 1% high and 13% for 53 coordination numbers. No formation energy or thermal conductivity was compared.", "properties": {"density": {"bar": "met", "least_change_taken_as_resolved": "12%"}, "Young's modulus": {"bar": "missed, with an error in a change of 21% (23% among films), against a bar of 11% and 64% for predicting no change", "least_change_taken_as_resolved": "26%"}, "refractive index": {"bar": "missed, with an error in a change of 4.1% among films, against a bar of 3.5% and 19% for predicting no change", "least_change_taken_as_resolved": "7%"}, "dielectric constant κ": {"bar": "missed, with an error in a change of 37% (45% among films), against a bar of 15% and 90% for predicting no change", "least_change_taken_as_resolved": "57%"}, "Tauc gap": {"bar": "missed, with an error in a change of 23%, against a bar of 9% and 39% for predicting no change", "least_change_taken_as_resolved": "26%"}, "mean bond length": {"bar": "missed, with an error in a change of 2.7% among films, against a bar of 2% and 22% for predicting no change", "least_change_taken_as_resolved": "4%"}, "mean coordination number": {"bar": "missed, with an error in a change of 13% (15% among films), against a bar of 10% and 69% for predicting no change", "least_change_taken_as_resolved": "17%"}}}, "known_limit": "In the comparison with measurements, five of nine films with much La or Zr had a calculated κ of 1.6 to 1.8 times the measured one, though two of LaLuO₃ had a third too little. So a rise in κ that comes from adding either may not be real.", "atoms_in_the_cell": {"O": 68, "Ti": 13, "Zr": 21}, "density_g_per_cm3": 5.023, "youngs_modulus_gpa": 151.605, "mean_coordination": 6.382, "mean_bond_length_angstrom": 2.073, "formation_energy_ev_per_atom": -3.533, "static_dielectric_constant": 25.78, "refractive_index": 2.298, "tauc_gap_ev": 4.242, "bulk_modulus_gpa": 126.737, "shear_modulus_gpa": 58.281, "electronic_dielectric_constant": 5.043, "hse06_gap_between_levels_at_gamma_ev": 4.293, "failures": [], "structure_from_the_learned_potential": {"cubic_cell_side_angstrom": 10.622, "positions_angstrom": {"O": [[7.058, 6.1, 8.576], [5.816, 6.177, 1.179], [1.249, 0.253, 2.037], [1.141, 7.15, 0.426], [5.843, 3.818, 2.416], [4.527, 9.421, 6.745], [5.124, 0.36, 9.037], [4.483, 9.498, 2.272], [7.664, 6.727, 4.552], [6.085, 0.641, 6.139], [8.559, 4.319, 3.636], [3.118, 10.576, 0.493], [8.736, 6.959, 2.22], [5.812, 9.214, 4.51], [5.143, 1.097, 3.679], [10.345, 8.773, 1.705], [2.465, 8.938, 8.957], [8.387, 7.156, 10.374], [10.566, 4.994, 0.98], [10.605, 7.25, 4.234], [1.759, 9.667, 6.577], [1.531, 2.572, 4.313], [4.55, 5.693, 9.695], [10.117, 3.872, 5.661], [0.18, 9.855, 9.743], [2.947, 4.847, 5.141], [2.268, 1.551, 8.808], [7.191, 8.285, 6.646], [5.787, 0.813, 0.87], [4.311, 6.528, 7.15], [0.216, 1.438, 7.009], [1.323, 4.267, 7.96], [6.883, 2.985, 5.148], [8.19, 3.574, 7.308], [10.505, 7.196, 8.776], [9.117, 6.395, 6.575], [7.975, 4.749, 1.004], [8.774, 10.44, 0.897], [0.195, 9.824, 4.425], [3.676, 7.761, 4.602], [10.235, 2.106, 9.569], [3.708, 4.039, 7.628], [9.682, 4.552, 9.28], [5.316, 8.458, 9.082], [9.928, 8.759, 6.925], [3.304, 1.084, 6.228], [2.349, 4.319, 10.451], [3.311, 5.35, 2.282], [7.981, 0.814, 7.79], [9.911, 1.493, 4.422], [1.586, 7.071, 6.293], [6.701, 8.814, 1.294], [7.917, 9.326, 9.077], [3.199, 2.568, 2.289], [2.25, 6.538, 8.563], [2.825, 10.446, 4.101], [7.803, 2.024, 10.295], [2.006, 7.862, 2.681], [6.217, 4.03, 10.039], [0.837, 4.763, 3.296], [7.657, 1.286, 2.926], [5.826, 2.639, 8.002], [6.26, 5.334, 6.161], [5.462, 6.426, 3.631], [10.023, 2.387, 2.066], [8.373, 9.447, 3.515], [3.689, 7.903, 0.407], [4.219, 2.711, 10.238]], "Ti": [[10.265, 3.238, 3.87], [4.481, 10.603, 5.235], [1.055, 8.171, 7.718], [2.79, 3.22, 9.037], [6.417, 2.447, 3.49], [2.462, 4.027, 3.549], [3.849, 7.309, 9.225], [3.033, 0.683, 2.291], [7.059, 2.105, 6.832], [2.697, 5.511, 6.825], [6.993, 5.723, 10.438], [8.537, 8.444, 1.055], [5.987, 1.956, 10.006]], "Zr": [[4.015, 7.38, 2.533], [1.445, 9.206, 0.481], [4.977, 9.65, 0.191], [3.15, 0.004, 7.959], [9.088, 8.179, 5.12], [9.805, 0.251, 2.734], [10.214, 3.201, 7.696], [7.196, 5.663, 2.775], [6.428, 9.86, 7.691], [5.571, 7.283, 5.489], [4.368, 4.346, 0.86], [0.219, 6.617, 2.214], [0.76, 5.572, 9.782], [1.12, 0.835, 5.402], [8.581, 7.497, 8.245], [9.145, 0.377, 9.573], [1.739, 8.405, 4.662], [6.494, 10.153, 2.874], [8.253, 4.892, 5.655], [5.598, 4.759, 7.988], [9.371, 3.363, 0.394]]}}, "structure_relaxed_by_dft": {"cubic_cell_side_angstrom": 10.623, "positions_angstrom": {"O": [[7.055, 6.092, 8.601], [5.785, 6.204, 1.211], [1.243, 0.256, 2.041], [1.161, 7.142, 0.432], [5.839, 3.83, 2.43], [4.551, 9.402, 6.732], [5.133, 0.359, 9.033], [4.494, 9.495, 2.277], [7.682, 6.723, 4.544], [6.086, 0.64, 6.128], [8.568, 4.319, 3.62], [3.13, 10.592, 0.518], [8.75, 6.94, 2.228], [5.825, 9.222, 4.497], [5.117, 1.091, 3.664], [10.361, 8.763, 1.701], [2.465, 8.945, 8.961], [8.358, 7.173, 10.394], [10.562, 4.995, 0.978], [10.619, 7.237, 4.243], [1.766, 9.664, 6.574], [1.544, 2.557, 4.282], [4.575, 5.716, 9.717], [10.103, 3.866, 5.646], [0.189, 9.852, 9.754], [2.907, 4.839, 5.168], [2.268, 1.516, 8.793], [7.201, 8.282, 6.637], [5.793, 0.821, 0.874], [4.307, 6.521, 7.169], [0.221, 1.459, 7.0], [1.317, 4.289, 7.94], [6.884, 2.997, 5.137], [8.173, 3.58, 7.306], [10.51, 7.208, 8.8], [9.119, 6.382, 6.59], [7.955, 4.771, 0.99], [8.772, 10.444, 0.897], [0.18, 9.811, 4.436], [3.68, 7.767, 4.607], [10.225, 2.121, 9.569], [3.704, 4.042, 7.678], [9.675, 4.575, 9.27], [5.33, 8.473, 9.071], [9.937, 8.749, 6.926], [3.319, 1.064, 6.214], [2.356, 4.318, 10.453], [3.3, 5.361, 2.298], [7.986, 0.822, 7.782], [9.928, 1.49, 4.409], [1.586, 7.077, 6.316], [6.696, 8.83, 1.256], [7.942, 9.325, 9.048], [3.225, 2.603, 2.263], [2.263, 6.54, 8.583], [2.822, 10.435, 4.091], [7.798, 2.035, 10.29], [2.016, 7.88, 2.674], [6.182, 4.024, 10.08], [0.832, 4.757, 3.294], [7.649, 1.289, 2.953], [5.831, 2.643, 8.005], [6.259, 5.343, 6.169], [5.46, 6.423, 3.652], [10.004, 2.395, 2.064], [8.378, 9.414, 3.457], [3.684, 7.926, 0.398], [4.199, 2.683, 10.238]], "Ti": [[10.256, 3.243, 3.845], [4.487, 10.578, 5.199], [1.049, 8.185, 7.727], [2.787, 3.185, 9.055], [6.391, 2.443, 3.495], [2.462, 4.026, 3.557], [3.866, 7.316, 9.214], [3.032, 0.698, 2.291], [7.054, 2.096, 6.824], [2.664, 5.496, 6.857], [6.947, 5.753, 10.458], [8.546, 8.433, 1.099], [5.992, 1.97, 9.996]], "Zr": [[4.031, 7.377, 2.528], [1.477, 9.194, 0.494], [4.994, 9.657, 0.188], [3.176, 10.61, 7.94], [9.094, 8.179, 5.114], [9.816, 0.244, 2.728], [10.199, 3.218, 7.689], [7.185, 5.655, 2.785], [6.45, 9.863, 7.684], [5.564, 7.294, 5.508], [4.342, 4.324, 0.87], [0.238, 6.616, 2.222], [0.769, 5.578, 9.79], [1.114, 0.835, 5.4], [8.586, 7.478, 8.258], [9.162, 0.365, 9.574], [1.744, 8.398, 4.663], [6.501, 10.16, 2.85], [8.253, 4.893, 5.645], [5.6, 4.763, 7.988], [9.359, 3.384, 0.386]]}}, "run_times": ["melt and quench on the learned potential PET-MAD-S 1.6 (with VASP's single points, to correct its pressure), 4 runs (99 to 102 atoms): 5,286 to 8,574 s each on 4 vCPUs (AMD EPYC).", "r²SCAN+rVV10 relaxation in VASP, 6 runs (99 to 102 atoms): 542 to 1,895 s each on 16 vCPUs (AMD EPYC, Intel Xeon).", "r²SCAN response to a field in VASP, 4 runs (102 atoms): 1,405 to 2,156 s each on 16 vCPUs (AMD EPYC, Intel Xeon).", "r²SCAN+rVV10 force constants in VASP, 4 runs (102 atoms): 438 to 1,216 s each on 16 vCPUs (AMD EPYC, Intel Xeon).", "r²SCAN+rVV10 elastic constants in VASP, 6 runs (99 to 102 atoms): 821 to 1,682 s each on 16 vCPUs (AMD EPYC, Intel Xeon).", "HSE06 levels in VASP, 4 runs (102 atoms): 192 to 439 s each on 16 vCPUs (AMD EPYC, Intel Xeon).", "r²SCAN optical spectrum in VASP, 4 runs (102 atoms): 630 to 1,370 s each on 16 vCPUs (AMD EPYC).", "melt and quench on the learned potential PET-MAD-S 1.6, 2 runs (102 atoms): 7,143 to 7,665 s each on 4 vCPUs (AMD EPYC)."]}